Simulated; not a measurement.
{"title": "Selective deposition: binding and first reactions of MoOF₄ [tetrafluorooxomolybdenum] on methylated amorphous SiO₂ (a model of SiOCH), with 2.8 Si–CH₃ and 1.4 OH per nm²", "notation": "A star marks what is bound to the surface.", "series": [{"series": "Selective deposition: MoOF₄ [tetrafluorooxomolybdenum] on each surface", "what_changes": "the surface"}, {"series": "Selective deposition: each precursor on methylated amorphous SiO₂ (a model of SiOCH), with 2.8 Si–CH₃ and 1.4 OH per nm²", "what_changes": "the precursor"}], "method": {"slab": "The slab was cut from a glass that the learned potential PET-MAD-S 1.6 quenched from the melt, and that r²SCAN+rVV10 relaxed to zero stress. Its lower part is held, and the cut bonds there are capped with H or OH. That potential chose which silanols to condense, and CH₃ then took the place of four of the six OH that were left. One OH lies in the open, and the other is sheltered, on a Si that also bears a CH₃. r²SCAN+rVV10 relaxed that, and found none of a learned potential's annealed forms lower. For this record DFT relaxed all but the 34 held atoms of the slab's 109 (Si₂₉C₄H₂₀O₅₆), in a periodic cell of 12.05 by 12.04 Å at 91° (1.45 nm²) that is 30 Å high.", "dft": "Plane-wave PAW DFT, with a cutoff of 570 eV (around which the plane waves fade out), the Γ point alone, Gaussian smearing of 0.01 eV and a dipole correction. Each gas is one molecule in a box, at the same cutoff. Structures were converged on r²SCAN+rVV10's own forces, to 0.03 eV/Å unless a doubt says otherwise, by our optimiser, in which a learned potential only chooses the next point. Each energy is then a single point with a search for lower electronic states, magnetic ones included. The values in HSE06-D3(BJ), optB88-vdW, rev-vdW-DF2 and ωB97M-V are such single points on r²SCAN+rVV10's structures, and not those methods' own minima or saddles. The values on a finer k-mesh are single points on the same structures.", "search_for_poses": "Poses of the whole molecule were proposed by the learned potential PET-MAD-S 1.6.0 and another learned potential, from 208 starts and by brief heating. DFT relaxed 7 of the lowest. The bound state is the lowest that stayed whole, of those and of the reactions' own starts, and a lower one may exist.", "search_for_reactions": "The sorts of reaction were chosen by rule, from the molecule's groups and the face's sites. Each was searched with the potential PET-MAD (PET-MAD-S 1.6, learned from r²SCAN without spin), with D3(BJ) added, from many docked starts at a few sites of each kind and from the lowest poses, by climbing from half-made bonds and by driving them. A second search with a learned potential proposed further paths. DFT followed the likeliest paths of the likeliest sorts, going by their tops and by how firmly their products are held. A product is its own path's, where one was joined, and a lower one may lie at another site. A saddle has a negative curvature in DFT, and was followed down on both sides unless its outcome says otherwise. No barrier was searched for between the gas, the bound state and a path's own start. A lower path, or another reaction altogether, may exist.", "warnings": "The optimiser's points go through the program's interface for dynamics, which can warn of a trajectory's energy whenever the search jumps to an unrelated structure. A real change of electronic state at a given structure shows against its single point, and is then listed as a doubt.", "states": "All of these are r²SCAN+rVV10's, unless a key names another method. An atom's number is its place in the cell, and a bonded neighbour is any atom within about 1.3 times the sum of the covalent radii, which at a saddle can be a mere contact. Energies count from the surface before the step, with any arriving gas far away. An imaginary wavenumber is from DFT's curvature along a direction that the optimiser's model gave, so its size is a lower limit. A slab's gap and edges are those of the whole thin slab at its k-points, surface states and underside included, so they aren't the material's own. Where a molecule has no bound empty level, its LUMO is a state of its box. The dipole is the whole cell's, and is positive where its positive end is on top. Lists of vibrations hold the other atoms still, and so can give a smaller imaginary one. Positions are those of the molecule and the atoms that hold it, with the vacuum along +z."}, "known_errors": ["This method's transition states missed our check against measurements: r²SCAN+rVV10 put 18 of 19, mostly of small molecules on silicon and metals, lower against the gas than experiments do, and was off by 0.38 eV on average (76% of their mean size, or 3.7 decades in a rate at 250 °C), and rev-vdW-DF2 by 0.30 eV (59%). A second check judged r²SCAN+rVV10's mean errors by pass marks that we fixed beforehand. Its measurements are mostly of small molecules, and its desorptions mostly of weakly bound ones, near 200 K. The 55 free-energy barriers to desorption from metals were 22% off, mostly too high, which passes, but is no better than guessing one value for all (rev-vdW-DF2 was 30% off, mostly too low, and misses). Without Au and Ag r²SCAN+rVV10's error is 32%, which would miss. The 31 on bare oxides and graphite were 18% off, which passes (rev-vdW-DF2 was 29% off, and misses). The 20 prefactors of desorption were 1.5 decades off, mostly too high, which only just passes, but is no better than guessing one value for all. The 16 free-energy barriers to a first reaction on metals were 26% off, mostly too low, which misses (rev-vdW-DF2 was 26% off, mostly too low, and misses). The 14 free-energy barriers to a layer's decomposition on metals were 51% off, mostly too high, which misses, and is no better than guessing one value for all (rev-vdW-DF2 was 50% off, and misses). The worst was four times too high, in a perfect layer that left its fragments no free site, and 3 more layers gave no value. The 10 chances that a precursor reacts at a collision were 4.2 decades off, too high in 8, which misses, and is no better than guessing one value for all (rev-vdW-DF2 was 4.0 decades off, too high in 8, and misses). About half of those references are our estimates from the dose that saturates a face, whereas the calculation is for its best site. The 12 chances that H₂ or CH₄ reacts at a collision with a metal were 1.6 decades off, too high in 12, which passes (rev-vdW-DF2 was 1.0 decades off, too high in 10, and passes). The 43 full layers' densities were 27% off, which misses. On metals the outcome was right for 42 of 43 molecules that react on heating, and 18 of 27 that leave whole, which misses. Another 5 of its slowest cases hadn't ended. No rate was checked for a precursor of Mo, Ru or Hf, on a native oxide, or for any precursor on a layer.", "In r²SCAN+rVV10, 39 bound states moved by 0.02 eV on average (1% of the binding), and by 0.2 eV at most. The tops of 34 fastest reactions moved by 0.11 eV (11% of the barrier): four were lower by 0.1 to 0.5 eV, and three were higher, the worst by 0.8 and 1.2 eV. Once a slower reaction's top fell by 0.5 eV, which made it the fastest. Both searches share their potentials and their rules for sites, so they can miss the same path.", "Outside the rates, energies are electronic ones, extrapolated to no smearing, with no zero-point, thermal or entropy terms and no spin–orbit coupling. They hold for this slab and coverage, and the slab's size wasn't varied for this case.", "The face is one ideal slab, without steps, defects or impurities other than any that its description names, and it carries one such molecule in each cell.", "These are calculated steps on ideal slabs, and no forecast of whether or where a film grows, even where the methods agree. A rule that we built on such steps called 22 of 50 published cases of selective deposition rightly (44%), where always saying “no selectivity” gets 25.", "The SiOCH slab may not be in its lowest form. "], "doubts": ["This is one patch of 1.5 nm² of one glass, whose sites differ from each other and from other patches'. It has strained small rings, and hollows about 5 Å deep. Its methyls are all on top, where a real low-k film also has them inside, and often pores."], "binding": {"value": {"quantity": "adsorption energy, which is negative where it binds. With its sign turned it's the barrier to desorption, if none lies in the way of adsorption", "eV": {"r²SCAN+rVV10": -0.91, "HSE06-D3(BJ)": -0.87, "optB88-vdW": -0.88, "rev-vdW-DF2": -0.7, "ωB97M-V": -0.9, "r²SCAN+rVV10 on a finer k-mesh": -0.91}, "agreement": "The slab's 5 methods with dispersion agree on the sign, and span 0.21 eV, or 23% of r²SCAN+rVV10's value."}, "relaxed_poses_above_the_lowest_in_r²SCAN+rVV10_eV": "0.00, 0.00, 0.02, 0.02, 0.02, 0.32, 0.35. These are the relaxations' own energies, before any search for a lower magnetic state.", "held_by": "1 bond between its Mo and the face's O and 1 hydrogen bond between its F and the face's H", "shortest_distances_Å": {"its Mo to the face's O": 2.45, "its F to the face's H": 1.89}, "states": {"the surface alone": {"bonded_neighbours_Å": {"O80": "Si75 1.62, Si79 1.66", "H107": "O106 0.96"}, "bader_charges_e": {"O80": -1.68, "H107": 0.61}, "gap_eV": {"r²SCAN+rVV10": 6.29, "HSE06-D3(BJ)": 7.33}, "band_edges_from_the_vacuum_eV": {"r²SCAN+rVV10": {"highest_filled": -7.73, "lowest_empty": -1.43}, "HSE06-D3(BJ)": {"highest_filled": -8.57, "lowest_empty": -1.24}}, "dipole_e_Å": -0.13}, "the free molecule": {"bonded_neighbours_Å": {"Mo110": "O111 1.65, F114 1.84, F112 1.84, F113 1.84, F115 1.84", "F112": "Mo110 1.84"}, "bader_charges_e": {"Mo110": 3.0, "F112": -0.58}, "homo_lumo_gap_eV": {"r²SCAN+rVV10": 4.72, "HSE06-D3(BJ)": 6.05}}, "the bound molecule": {"bonded_neighbours_Å": {"O80": "Si75 1.65, Si79 1.70, Mo110 2.45", "H107": "O106 0.96", "Mo110": "O111 1.65, O80 2.45, F115 1.84, F113 1.85, F114 1.85, F112 1.88", "F112": "Mo110 1.88"}, "bader_charges_e": {"O80": -1.66, "H107": 0.64, "Mo110": 3.02, "F112": -0.64, "sum over the atoms from the gas": -0.07}, "gap_eV": {"r²SCAN+rVV10": 2.45, "HSE06-D3(BJ)": 3.6}, "dipole_e_Å": -0.34}}, "vibrations": {"method": "r²SCAN+rVV10, harmonic, with imaginary wavenumbers written as negative", "moving_atoms": "HF4MoO2", "zero_point_energy_less_the_reactants_eV": 0.03, "wavenumbers_per_cm": [3678, 1067, 860, 797, 712, 700, 674, 597, 589, 424, 373, 312, 308, 301, 263, 228, 212, 169, 111, 99, 76, 57, 41, 28]}, "positions_Å": "Si75 13.19 8.48 14.35; Si79 11.30 6.43 14.91; O80 12.09 7.85 15.41; O106 10.99 12.91 15.85; H107 11.56 12.18 16.12; Mo110 11.45 9.05 17.45; O111 11.07 9.84 18.85; F112 12.21 10.44 16.45; F113 13.17 8.48 17.82; F114 10.82 7.35 17.82; F115 9.93 9.34 16.45"}, "reactions": [{"sort": "exchange of its F with the face's O–H", "equation": "O–H* + MoOF₄ → O–MoOF₃* + HF", "reacting_bonds": {"where_the_path's_search_began": "at an OH bonded to one Si, with that group's own hydrogen", "bonds_to_form": ["H107–F112", "Mo110–O106"], "bonds_to_break": ["O106–H107"], "bonds_free_to_break_or_stay": ["Mo110–F112"]}, "outcome": "One saddle was found on the path.", "values": [{"quantity": "barrier, from the bound molecule to the highest saddle", "eV": {"r²SCAN+rVV10": 0.85, "HSE06-D3(BJ)": 0.81, "optB88-vdW": 0.81, "rev-vdW-DF2": 0.78, "ωB97M-V": 0.95, "r²SCAN+rVV10 on a finer k-mesh": 0.85}, "agreement": "The slab's 5 methods with dispersion span 0.17 eV, or 20% of r²SCAN+rVV10's value."}, {"quantity": "energy of the highest saddle, from the reactants apart", "eV": {"r²SCAN+rVV10": -0.06, "HSE06-D3(BJ)": -0.05, "optB88-vdW": -0.07, "rev-vdW-DF2": 0.07, "ωB97M-V": 0.05, "r²SCAN+rVV10 on a finer k-mesh": -0.06}, "agreement": "The slab's 5 methods with dispersion disagree on the sign, and span 0.14 eV, about a value near zero."}, {"quantity": "reaction energy with all the products on the surface, from the reactants apart", "eV": {"r²SCAN+rVV10": -0.61, "HSE06-D3(BJ)": -0.63, "optB88-vdW": -0.61, "rev-vdW-DF2": -0.47, "ωB97M-V": -0.56, "r²SCAN+rVV10 on a finer k-mesh": -0.61}, "agreement": "The slab's 5 methods with dispersion agree on the sign, and span 0.16 eV, or 26% of r²SCAN+rVV10's value."}, {"quantity": "reaction energy with the by-product in the gas, from the reactants apart", "eV": {"r²SCAN+rVV10": -0.03, "HSE06-D3(BJ)": -0.21, "optB88-vdW": -0.1, "rev-vdW-DF2": -0.02, "ωB97M-V": -0.06, "r²SCAN+rVV10 on a finer k-mesh": -0.03}, "agreement": "The slab's 5 methods with dispersion agree on the sign, and span 0.19 eV."}, {"quantity": "desorption energy of the by-product, which includes the surface's relaxation afterwards, with no barrier searched for", "eV": {"r²SCAN+rVV10": 0.58, "HSE06-D3(BJ)": 0.42, "optB88-vdW": 0.5, "rev-vdW-DF2": 0.46, "ωB97M-V": 0.51, "r²SCAN+rVV10 on a finer k-mesh": 0.58}, "agreement": "The slab's 5 methods with dispersion agree on the sign, and span 0.16 eV, or 28% of r²SCAN+rVV10's value."}], "states": [{"state": "the path's start", "is": "a minimum", "energy_eV": -0.45, "lengths_Å": {"H107–F112": 2.07, "Mo110–O106": 2.21, "O106–H107": 0.97, "Mo110–F112": 1.92}, "bonded_neighbours_Å": {"O106": "H107 0.97, Si71 1.67, Mo110 2.21", "H107": "O106 0.97", "Mo110": "O111 1.68, O106 2.21, F114 1.82, F115 1.85, F113 1.85, F112 1.92", "F112": "Mo110 1.92"}, "bader_charges_e": {"O106": -1.4, "H107": 0.65, "Mo110": 3.03, "F112": -0.65, "sum over the atoms from the gas": -0.13}, "gap_eV": {"r²SCAN+rVV10": 2.75, "HSE06-D3(BJ)": 3.88}, "dipole_e_Å": -0.44}, {"state": "the saddle", "is": "a saddle", "energy_eV": -0.06, "lengths_Å": {"H107–F112": 1.17, "Mo110–O106": 2.06, "O106–H107": 1.19, "Mo110–F112": 2.17}, "angles_deg": {"O106–H107–F112": 141, "Mo110–F112–H107": 76, "H107–O106–Mo110": 80, "F112–Mo110–O106": 63}, "imaginary_wavenumber_per_cm": 662, "bonded_neighbours_Å": {"O106": "H107 1.19, Si71 1.64, Mo110 2.06", "H107": "F112 1.17, O106 1.19", "Mo110": "O111 1.66, O106 2.06, F114 1.83, F115 1.84, F113 1.85, F112 2.17", "F112": "H107 1.17, Mo110 2.17"}, "bader_charges_e": {"O106": -1.43, "H107": 0.68, "Mo110": 3.01, "F112": -0.72}, "gap_eV": {"r²SCAN+rVV10": 2.35, "HSE06-D3(BJ)": 3.48}, "dipole_e_Å": -0.43}, {"state": "the path's end", "is": "a minimum", "energy_eV": -0.61, "lengths_Å": {"H107–F112": 0.96, "Mo110–O106": 1.89, "O106–H107": 2.57, "Mo110–F112": 2.46}, "bonded_neighbours_Å": {"O106": "Si71 1.62, Mo110 1.89", "H107": "F112 0.96", "Mo110": "O111 1.66, O106 1.89, F114 1.84, F115 1.86, F113 1.86, F112 2.46", "F112": "H107 0.96, Mo110 2.46"}, "bader_charges_e": {"O106": -1.37, "H107": 0.73, "Mo110": 2.99, "F112": -0.76}, "gap_eV": {"r²SCAN+rVV10": 3.25, "HSE06-D3(BJ)": 4.34}, "dipole_e_Å": -0.74}, {"state": "the surface after the step", "is": "a minimum", "lengths_Å": {"Mo110–O106": 1.85}, "bonded_neighbours_Å": {"O106": "Si71 1.64, Mo110 1.85", "Mo110": "O111 1.66, O106 1.85, F114 1.85, F115 1.86, F113 1.86"}, "bader_charges_e": {"O106": -1.32, "Mo110": 2.96}, "gap_eV": {"r²SCAN+rVV10": 2.79, "HSE06-D3(BJ)": 3.93}, "band_edges_from_the_vacuum_eV": {"r²SCAN+rVV10": {"highest_filled": -8.09, "lowest_empty": -5.3}, "HSE06-D3(BJ)": {"highest_filled": -8.92, "lowest_empty": -5.0}}, "dipole_e_Å": -0.45}, {"state": "the leaving gas", "is": "a molecule of HF", "lengths_Å": {"H107–F112": 0.92}, "bonded_neighbours_Å": {"H107": "F112 0.92", "F112": "H107 0.92"}, "bader_charges_e": {"H107": 0.72, "F112": -0.72}, "homo_lumo_gap_eV": {"r²SCAN+rVV10": 9.74, "HSE06-D3(BJ)": 10.74}}], "vibrations_at_its_top": {"method": "r²SCAN+rVV10, harmonic, with imaginary wavenumbers written as negative", "moving_atoms": "HF4MoO2", "zero_point_energy_less_the_reactants_eV": -0.07, "wavenumbers_per_cm": [1795, 1083, 1068, 895, 754, 704, 655, 637, 483, 381, 321, 318, 270, 262, 232, 212, 185, 104, 91, 86, 44, 29, 18, -640]}, "positions_Å": {"the saddle": "Si71 10.24 0.71 14.47; O106 11.04 0.90 15.89; H107 10.65 0.65 16.98; Mo110 12.83 0.43 16.79; O111 13.67 0.74 15.39; F112 11.06 0.32 18.04; F113 12.36 -1.34 16.49; F114 14.07 -0.14 18.01; F115 12.85 2.12 17.52", "the surface after the step": "Si71 10.29 0.70 14.44; O106 11.23 0.86 15.77; Mo110 11.80 0.24 17.42; O111 13.20 1.06 17.72; F113 12.31 -1.32 16.55; F114 11.54 -0.88 18.87; F115 10.45 1.25 18.20"}}, {"sort": "scission of its Mo–F bond", "equation": "MoOF₄ → MoOF₃* + F*, opening one of the face's Si–O bonds", "reacting_bonds": {"where_the_path's_search_began": "with the molecule's Mo brought to an O atom bonded to two Si, and its F to a Si atom bonded to four O, across the bond between those", "bonds_to_form": ["Mo110–O80", "F113–Si75"], "bonds_to_break": ["Mo110–F113", "O80–Si75"]}, "outcome": "One saddle was found on the path.", "doubts": ["Some of these results are doubtful; see the notes after them."], "values": [{"quantity": "barrier, from the bound molecule to the highest saddle", "eV": {"r²SCAN+rVV10": 1.05, "HSE06-D3(BJ)": 1.09, "optB88-vdW": 1.08, "rev-vdW-DF2": 1.06, "ωB97M-V": 1.1, "r²SCAN+rVV10 on a finer k-mesh": 1.05}, "agreement": "The slab's 5 methods with dispersion span 0.05 eV, or 5% of r²SCAN+rVV10's value."}, {"quantity": "energy of the highest saddle, from the reactants apart", "eV": {"r²SCAN+rVV10": 0.14, "HSE06-D3(BJ)": 0.22, "optB88-vdW": 0.2, "rev-vdW-DF2": 0.36, "ωB97M-V": 0.2, "r²SCAN+rVV10 on a finer k-mesh": 0.14}, "agreement": "The slab's 5 methods with dispersion agree on the sign, and span 0.22 eV, or 157% of r²SCAN+rVV10's value."}, {"quantity": "reaction energy with all the products on the surface, from the reactants apart", "eV": {"r²SCAN+rVV10": -0.13, "HSE06-D3(BJ)": -0.08, "optB88-vdW": -0.11, "rev-vdW-DF2": 0.08, "ωB97M-V": -0.1, "r²SCAN+rVV10 on a finer k-mesh": -0.13}, "agreement": "The slab's 5 methods with dispersion disagree on the sign, and span 0.21 eV, or 162% of r²SCAN+rVV10's value."}], "notes": ["HSE06-D3(BJ)'s values are less sure, since the program warned of the path's start (dispersion reference change)."], "states": [{"state": "the saddle", "is": "a saddle", "energy_eV": 0.14, "lengths_Å": {"Mo110–O80": 1.94, "F113–Si75": 1.66, "Mo110–F113": 2.44, "O80–Si75": 2.03}, "angles_deg": {"F113–Mo110–O80": 60, "Si75–O80–Mo110": 112, "Mo110–F113–Si75": 105, "O80–Si75–F113": 73}, "imaginary_wavenumber_per_cm": 44, "bonded_neighbours_Å": {"Si75": "O73 1.61, O64 1.64, O89 1.67, O80 2.03, F113 1.66", "O80": "Si79 1.68, Si75 2.03, Mo110 1.94", "Mo110": "O111 1.65, O80 1.94, F115 1.84, F112 1.86, F114 1.87, F113 2.44", "F113": "Si75 1.66, Mo110 2.44"}, "bader_charges_e": {"Si75": 3.37, "O80": -1.42, "Mo110": 2.96, "F113": -0.84, "sum over the atoms from the gas": -0.35}, "gap_eV": {"r²SCAN+rVV10": 2.25, "HSE06-D3(BJ)": 3.36}, "dipole_e_Å": -0.3}, {"state": "the path's end", "is": "a minimum", "energy_eV": -0.13, "lengths_Å": {"Mo110–O80": 1.87, "F113–Si75": 1.57, "Mo110–F113": 3.21, "O80–Si75": 2.89}, "bonded_neighbours_Å": {"Si75": "F113 1.57, O73 1.59, O64 1.63, O89 1.65", "O80": "Si79 1.66, Mo110 1.87", "Mo110": "O111 1.66, O80 1.87, O70 2.55, F115 1.87, F112 1.87, F114 1.88", "F113": "Si75 1.57"}, "bader_charges_e": {"Si75": 3.36, "O80": -1.29, "Mo110": 2.95, "F113": -0.86, "sum over the atoms from the gas": -0.49}, "gap_eV": {"r²SCAN+rVV10": 3.24, "HSE06-D3(BJ)": 4.38}, "dipole_e_Å": -0.66, "other_bonds_since_the_reactants": "O70–Mo110 formed"}], "notes_on_the_results": {"doubts": ["At the path's start Mo110–F113 parted already. No saddle was located for that, and one may lie higher."]}}, {"sort": "addition of the face's O–H to its oxo ligand", "equation": "O–H* + MoOF₄ → O–MoF₄(OH)*", "outcome": "DFT joined no sound path from the reactants to the product. A proposed top converged to a saddle, which wasn't followed down.", "doubts": ["Some of these results are doubtful; see the notes after them."], "values": [{"quantity": "barrier, from the bound molecule to the highest saddle", "eV": {"r²SCAN+rVV10": 1.47, "HSE06-D3(BJ)": 1.62, "optB88-vdW": 1.42, "rev-vdW-DF2": 1.35, "ωB97M-V": 1.79, "r²SCAN+rVV10 on a finer k-mesh": 1.47}, "agreement": "The slab's 5 methods with dispersion span 0.44 eV, or 30% of r²SCAN+rVV10's value."}, {"quantity": "energy of the highest saddle, from the reactants apart", "eV": {"r²SCAN+rVV10": 0.56, "HSE06-D3(BJ)": 0.75, "optB88-vdW": 0.54, "rev-vdW-DF2": 0.64, "ωB97M-V": 0.89, "r²SCAN+rVV10 on a finer k-mesh": 0.56}, "agreement": "The slab's 5 methods with dispersion agree on the sign, and span 0.35 eV, or 62% of r²SCAN+rVV10's value."}, {"quantity": "reaction energy with all the products on the surface, from the reactants apart", "eV": {"r²SCAN+rVV10": -0.38, "HSE06-D3(BJ)": -0.24, "optB88-vdW": -0.39, "rev-vdW-DF2": -0.21, "ωB97M-V": -0.08, "r²SCAN+rVV10 on a finer k-mesh": -0.38}, "agreement": "The slab's 5 methods with dispersion agree on the sign, and span 0.31 eV, or 82% of r²SCAN+rVV10's value."}], "notes": ["HSE06-D3(BJ)'s values are less sure, since the program warned of the saddle (dispersion reference change)."], "states": [{"state": "the saddle", "lengths_Å": {"H107–O111": 1.17, "Mo110–O106": 2.08, "O106–H107": 1.27}, "imaginary_wavenumber_per_cm": 1296, "bonded_neighbours_Å": {"O106": "Si71 1.64, Mo110 2.08", "H107": "O111 1.17, Mo110 2.10", "Mo110": "O111 1.77, O106 2.08, F112 1.83, F115 1.84, F113 1.85, F114 1.85, H107 2.10", "O111": "H107 1.17, Mo110 1.77"}, "bader_charges_e": {"O106": -1.41, "H107": 0.65, "Mo110": 3.07, "O111": -0.9}, "gap_eV": {"r²SCAN+rVV10": 2.22, "HSE06-D3(BJ)": 3.3}, "dipole_e_Å": -0.33}, {"state": "the surface after the step", "is": "a minimum", "energy_eV": -0.38, "lengths_Å": {"H107–O111": 0.98, "Mo110–O106": 1.85, "O106–H107": 3.55}, "bonded_neighbours_Å": {"O106": "Si71 1.64, Mo110 1.85", "H107": "O111 0.98", "Mo110": "F114 1.84, F113 1.85, F115 1.86, F112 1.87, O111 1.84, O106 1.85", "O111": "H107 0.98, Mo110 1.84"}, "bader_charges_e": {"O106": -1.29, "H107": 0.65, "Mo110": 3.14, "O111": -1.06, "sum over the atoms from the gas": -0.27}, "gap_eV": {"r²SCAN+rVV10": 2.94, "HSE06-D3(BJ)": 4.0}, "band_edges_from_the_vacuum_eV": {"r²SCAN+rVV10": {"highest_filled": -8.19, "lowest_empty": -5.25}, "HSE06-D3(BJ)": {"highest_filled": -9.03, "lowest_empty": -5.03}}, "dipole_e_Å": -0.51}], "notes_on_the_results": {"doubts": ["Its saddle is DFT's version of a proposed path's top, and wasn't joined to the reactants and the product, so a higher one may lie on the way."]}}], "rates": {"about": "Rates are by transition-state theory, from each named method's energies on r²SCAN+rVV10's structures, with a value for each temperature. The spread is the range of the methods' logarithms. rev-vdW-DF2 and optB88-vdW are close kin, so their agreement shows little. Gases are ideal, with their translation, rigid rotation, symmetry number and spin. Calculated vibrations are r²SCAN+rVV10's harmonic ones, of the whole molecule and of the surface's light atoms that it engages. A small imaginary one counts as real, and any under 50 cm⁻¹ is raised to that. Estimated vibrations come from a rule of ours, which turns a gas's rigid motions into soft vibrations and is fitted to calculated ones, so their prefactors are only typical ones. On 919 calculated states, most of them outside that fit, it misses the free energy's thermal part by 12% on average (about 13-fold in a rate at 280 °C), and by far more with bulky ligands, so it's shifted to match a like calculated state where there is one. Every site is taken to cover 0.2 nm², to match the calculated one, to ignore its neighbours and to trap each molecule that strikes it while it's empty. Desorption follows from that by detailed balance. “At once” marks a constant over kT/h, about 10¹³ s⁻¹, where this theory fails and no spread is given. A reaction's rate is how fast an unreacted site is converted for good, if that were its only reaction. A product can fall back until its by-product leaves, or until a further step uses it up, which is assumed to take a second. Only the time that a site spends unreacted is counted, so a rate can exceed that step's. The rate includes the wait for a molecule, so it can't exceed the collisions, and methods that all reach that limit may still differ on the barrier. Tunnelling, other conformers and a weakly bound molecule's free gliding are left out, so the spread isn't the whole error. These are single steps on an ideal face, and not rates of growth.", "celsius": [150, 250, 350, 450], "gas_pressure_Pa": 10, "log10_collisions_with_a_site_per_second": [4.3, 4.2, 4.2, 4.2], "the_whole_molecule": {"vibrations": "calculated", "entropy_of_adsorption_J_per_mol_K_at_250_C_and_1_bar": -174, "desorption": {"log10_prefactor_per_second_at_250_C": 17.1, "arrhenius_activation_energy_eV_at_250_C": {"r²SCAN+rVV10": 0.8, "rev-vdW-DF2": 0.59, "optB88-vdW": 0.77, "HSE06-D3(BJ)": 0.76, "ωB97M-V": 0.79}, "log10_rate_constant_per_second": {"r²SCAN+rVV10": [7.5, 9.3, 10.6, 11.4], "rev-vdW-DF2": [10.0, 11.3, 12.2, 12.9], "optB88-vdW": [7.9, 9.6, 10.8, 11.7], "HSE06-D3(BJ)": [8.0, 9.8, 10.9, 11.7], "ωB97M-V": [7.6, 9.5, 10.7, 11.5], "spread": [2.5, 2.0, 1.6, 1.5]}}, "log10_share_of_sites_taken_if_it_did_not_react": {"r²SCAN+rVV10": [-3.2, -5.1, -6.4, -7.3], "rev-vdW-DF2": [-5.7, -7.1, -8.1, -8.7], "optB88-vdW": [-3.6, -5.4, -6.6, -7.5], "HSE06-D3(BJ)": [-3.7, -5.5, -6.7, -7.6], "ωB97M-V": [-3.4, -5.2, -6.5, -7.4], "spread": [2.5, 2.0, 1.7, 1.4]}}, "reactions": [{"equation": "O–H* + MoOF₄ → O–MoOF₃* + HF", "vibrations": "calculated", "over_its_transition_state_from_the_bound_molecule": {"log10_prefactor_per_second_at_250_C": 12.4, "arrhenius_activation_energy_eV_at_250_C": {"r²SCAN+rVV10": 0.74, "rev-vdW-DF2": 0.68, "optB88-vdW": 0.71, "HSE06-D3(BJ)": 0.71, "ωB97M-V": 0.85}, "log10_rate_constant_per_second": {"r²SCAN+rVV10": [3.6, 5.3, 6.4, 7.2], "rev-vdW-DF2": [4.4, 5.9, 7.0, 7.7], "optB88-vdW": [4.0, 5.6, 6.7, 7.5], "HSE06-D3(BJ)": [3.9, 5.5, 6.7, 7.5], "ωB97M-V": [2.3, 4.3, 5.6, 6.5], "spread": [2.1, 1.6, 1.4, 1.2]}}, "log10_reverse_rate_constant_per_second": {"r²SCAN+rVV10": [7.3, 8.3, 9.1, 9.6], "rev-vdW-DF2": [7.3, 8.4, 9.1, 9.6], "optB88-vdW": [7.4, 8.4, 9.1, 9.6], "HSE06-D3(BJ)": [6.9, 8.0, 8.8, 9.4], "ωB97M-V": [6.5, 7.7, 8.5, 9.1], "spread": [0.9, 0.7, 0.6, 0.5]}, "desorption_of_its_by_product": {"log10_prefactor_per_second_at_250_C": 16.2, "arrhenius_activation_energy_eV_at_250_C": {"r²SCAN+rVV10": 0.51, "rev-vdW-DF2": 0.38, "optB88-vdW": 0.43, "HSE06-D3(BJ)": 0.34, "ωB97M-V": 0.43}, "log10_rate_constant_per_second": {"r²SCAN+rVV10": [10.1, 11.3, 12.1, 12.6], "rev-vdW-DF2": [11.6, 12.5, 13.1, "at once"], "optB88-vdW": [11.1, 12.1, 12.7, 13.2], "HSE06-D3(BJ)": [12.1, 12.9, "at once", "at once"], "ωB97M-V": [11.0, 12.0, 12.7, 13.2], "spread": [2.0, 1.6, null, null]}}, "log10_chance_that_a_colliding_molecule_reacts_before_it_leaves": {"r²SCAN+rVV10": [-3.9, -4.1, -4.2, -4.2], "rev-vdW-DF2": [-5.6, -5.4, -5.3, -5.1], "optB88-vdW": [-3.9, -4.1, -4.1, -4.2], "HSE06-D3(BJ)": [-4.1, -4.2, -4.3, -4.3], "ωB97M-V": [-5.3, -5.2, -5.1, -5.0], "spread": [1.7, 1.3, 1.2, 0.9]}, "log10_rate_per_site_per_second_if_it_were_the_only_reaction": {"r²SCAN+rVV10": [0.3, 0.1, 0.0, 0.0], "rev-vdW-DF2": [-1.3, -1.2, -1.1, -1.0], "optB88-vdW": [0.4, 0.2, 0.0, 0.0], "HSE06-D3(BJ)": [0.2, 0.0, -0.1, -0.1], "ωB97M-V": [-1.0, -1.0, -0.9, -0.8], "spread": [1.7, 1.4, 1.1, 1.0]}}, {"equation": "MoOF₄ → MoOF₃* + F*, opening one of the face's Si–O bonds", "note": "By r²SCAN+rVV10 at 150 °C its product mostly falls back, so its rate rests on the assumed further step, and would be higher if that is quicker.", "vibrations": "calculated and estimated", "over_its_transition_state_from_the_bound_molecule": {"log10_prefactor_per_second_at_250_C": 12.4, "log10_rate_constant_per_second": {"r²SCAN+rVV10": [0.5, 2.8, 4.3, 5.4], "rev-vdW-DF2": [0.3, 2.6, 4.2, 5.3], "optB88-vdW": [0.2, 2.5, 4.1, 5.2], "HSE06-D3(BJ)": [0.0, 2.4, 4.0, 5.2], "ωB97M-V": [-0.1, 2.3, 3.9, 5.1], "spread": [0.6, 0.5, 0.4, 0.3]}}, "log10_rate_per_site_per_second_if_it_were_the_only_reaction": {"r²SCAN+rVV10": [-12.1, -12.5, -12.7, -12.8], "rev-vdW-DF2": [-14.6, -14.5, -14.4, -14.3], "optB88-vdW": [-12.4, -12.7, -12.8, -13.0], "HSE06-D3(BJ)": [-12.8, -13.0, -13.1, -13.2], "ωB97M-V": [-12.5, -12.7, -12.9, -13.0], "spread": [2.5, 2.0, 1.7, 1.5]}}, {"equation": "O–H* + MoOF₄ → O–MoF₄(OH)*", "note": "By r²SCAN+rVV10 at 150 °C its product mostly falls back, so its rate rests on the assumed further step, and would be higher if that is quicker.", "vibrations": "calculated and estimated", "over_its_transition_state_from_the_bound_molecule": {"log10_prefactor_per_second_at_250_C": 12.4, "log10_rate_constant_per_second": {"r²SCAN+rVV10": [-3.9, -0.8, 1.3, 2.9], "rev-vdW-DF2": [-2.4, 0.4, 2.3, 3.7], "optB88-vdW": [-3.3, -0.3, 1.8, 3.2], "HSE06-D3(BJ)": [-5.6, -2.2, 0.2, 1.9], "ωB97M-V": [-7.6, -3.8, -1.2, 0.7], "spread": [5.2, 4.2, 3.5, 3.0]}}, "log10_rate_per_site_per_second_if_it_were_the_only_reaction": {"r²SCAN+rVV10": [-9.1, -10.0, -10.6, -11.0], "rev-vdW-DF2": [-11.2, -11.7, -12.0, -12.2], "optB88-vdW": [-9.0, -9.9, -10.5, -11.0], "HSE06-D3(BJ)": [-10.8, -11.4, -11.7, -12.0], "ωB97M-V": [-12.7, -12.9, -13.0, -13.1], "spread": [3.7, 3.0, 2.5, 2.1]}}]}, "run_times": ["placing of the adsorbate's starts, by geometry alone: 3 s on 4 vCPUs (Intel Xeon).", "relaxations with a learned potential, and not DFT, 2 runs (115 atoms): 1 to 29 s each on one shared H100.", "anneals by molecular dynamics, and relaxations with a learned potential, and not DFT, 4 runs (113 to 115 atoms): 20 to 40 s each on one shared H100.", "search for poses with the learned potential PET-MAD-S 1.6.0 and D3 (115 atoms): 1,193 s on 16 vCPUs (AMD EPYC).", "r²SCAN+rVV10 relaxation, with the learned potential PET-MAD choosing the steps, 16 runs (109 to 115 atoms): 37 to 180 s each on 16 vCPUs (AMD EPYC, Intel Xeon).", "r²SCAN+rVV10 single point, with a search for lower electronic states, 22 runs (109 to 115 atoms): 51 to 581 s each on 16 vCPUs (AMD EPYC, Intel Xeon).", "r²SCAN+rVV10 relaxation of a molecule in the DFT code, with the learned potential PET-MAD choosing the steps, 2 runs (2 to 6 atoms): 30 to 55 s each on 8 vCPUs (AMD EPYC, Intel Xeon).", "r²SCAN+rVV10 single point of a molecule in the DFT code, with a search for lower electronic states, 4 runs (2 to 6 atoms): 47 to 136 s each on 8 vCPUs (AMD EPYC, Intel Xeon).", "search for the step's paths with the learned potential PET-MAD and D3(BJ), 3 runs (115 atoms): 2,517 to 4,625 s each on 32 vCPUs (AMD EPYC, Intel Xeon).", "first guesses at the step's saddles with the learned potential PET-MAD and D3(BJ), 3 runs (115 atoms): 308 to 472 s each on 16 vCPUs (AMD EPYC, Intel Xeon).", "searches for saddles and their ends with a learned potential, and not DFT, 9 runs (115 atoms): 29 to 150 s each on one shared H100.", "turning groups about their bonds, with no energies, 3 runs: 2 to 3 s each on 4 vCPUs (Intel Xeon).", "checks of the proposed structures with the learned potential PET-MAD and D3(BJ), 3 runs (115 atoms): 191 to 1,373 s each on 8 vCPUs (AMD EPYC, Intel Xeon).", "r²SCAN+rVV10 search for saddles and their ends in the DFT code, with the learned potential PET-MAD choosing the steps, 3 runs (115 atoms): 709 to 4,245 s each on 32 vCPUs (AMD EPYC, Intel Xeon).", "rev-vdW-DF2 single point of a molecule in the DFT code, with a search for lower electronic states, 2 runs (2 to 6 atoms): 29 to 54 s each on 8 vCPUs (AMD EPYC, Intel Xeon).", "optB88-vdW single point of a molecule in the DFT code, with a search for lower electronic states, 2 runs (2 to 6 atoms): 25 to 126 s each on 8 vCPUs (AMD EPYC, Intel Xeon).", "HSE06-D3(BJ) single point of a molecule in the DFT code, with a search for lower electronic states, 2 runs (2 to 6 atoms): 33 to 122 s each on 8 vCPUs (AMD EPYC, Intel Xeon).", "ωB97M-V single point of a molecule in the DFT code, with a search for lower electronic states, 2 runs (2 to 6 atoms): 58 to 106 s each on 8 vCPUs (AMD EPYC, Intel Xeon).", "rev-vdW-DF2 single point, with a search for lower electronic states, 4 runs (109 to 115 atoms): 49 to 126 s each on 16 vCPUs (AMD EPYC, Intel Xeon).", "optB88-vdW single point, with a search for lower electronic states, 4 runs (109 to 115 atoms): 48 to 261 s each on 16 vCPUs (AMD EPYC, Intel Xeon).", "HSE06-D3(BJ) single point, with a search for lower electronic states (109 atoms): 19 s on one H200.", "ωB97M-V single point, with a search for lower electronic states (109 atoms): 32 s on one H200.", "rev-vdW-DF2 single points on 4 structures in the DFT code, with a search for lower electronic states (115 atoms): 603 s on 16 vCPUs (Intel Xeon).", "optB88-vdW single points on 4 structures in the DFT code, with a search for lower electronic states (115 atoms): 547 s on 16 vCPUs (Intel Xeon).", "HSE06-D3(BJ) single points on 4 structures in the DFT code, with a search for lower electronic states (115 atoms): 78 s on one H100.", "ωB97M-V single points on 4 structures in the DFT code, with a search for lower electronic states (115 atoms): 129 s on one H100.", "r²SCAN+rVV10 single points on 4 structures in the DFT code, with a search for lower electronic states (115 atoms): 678 s on 16 vCPUs (AMD EPYC).", "rev-vdW-DF2 single points on 3 structures in the DFT code, with a search for lower electronic states (115 atoms): 757 s on 16 vCPUs (Intel Xeon).", "optB88-vdW single points on 3 structures in the DFT code, with a search for lower electronic states (115 atoms): 162 s on 16 vCPUs (AMD EPYC).", "HSE06-D3(BJ) single points on 3 structures in the DFT code, with a search for lower electronic states (115 atoms): 2,819 s on 16 vCPUs (Intel Xeon).", "ωB97M-V single points on 3 structures in the DFT code, with a search for lower electronic states (115 atoms): 2,445 s on 16 vCPUs (Intel Xeon).", "r²SCAN+rVV10 single points on 3 structures in the DFT code, with a search for lower electronic states (115 atoms): 507 s on 16 vCPUs (AMD EPYC).", "search for the lowest product with the learned potential PET-MAD and D3(BJ) (115 atoms): 469 s on 16 vCPUs (Intel Xeon).", "r²SCAN+rVV10 search near a path's top in the DFT code, with the learned potential PET-MAD choosing the steps, 2 runs (115 atoms): 373 to 1,072 s each on 16 vCPUs (AMD EPYC, Intel Xeon).", "HSE06-D3(BJ) single point, with a search for lower electronic states, 3 runs (115 atoms): 189 to 746 s each on 16 vCPUs (AMD EPYC, Intel Xeon).", "ωB97M-V single point, with a search for lower electronic states, 3 runs (115 atoms): 608 to 1,934 s each on 16 vCPUs (AMD EPYC, Intel Xeon).", "r²SCAN+rVV10 force constants by finite differences in the DFT code, 8 runs (109 to 115 atoms): 123 to 1,559 s each on 16 vCPUs (AMD EPYC, Intel Xeon).", "r²SCAN+rVV10 force constants by finite differences in the DFT code, 2 runs (2 to 6 atoms): 49 to 301 s each on 8 vCPUs (Intel Xeon)."]}